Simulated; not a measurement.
{"material": "A monolayer of In₂S₂Se (S–In–Se–In–S from the bottom), of α-In₂Se₃'s type", "series": ["Monolayers of α-In₂Se₃'s type, with X–In–Se–In–X from the bottom: the element X changes", "Monolayers of α-In₂Se₃'s type, with S–X–Se–X–S from the bottom: the element X changes", "Monolayers of α-In₂Se₃'s type, with S–In–X–In–S from the bottom: the element X changes", "Monolayers of α-In₂Se₃'s type, with S–X–Se–In–S from the bottom: the element X changes", "Monolayers of α-In₂Se₃'s type, with S–In–Se–In–X from the bottom: the element X changes"], "method": "Plane-wave PAW DFT in VASP, with static nuclei and a dipole correction, for a free-standing layer. It's relaxed in r²SCAN+rVV10 at 500 eV and 9×9 k-points, and everything is relaxed again in each of r²SCAN, PBEsol and LDA. In PBEsol and LDA, in which some of its forms have small gaps, the energies of its path and forms are instead from single points on those structures, with 18×18 k-points. The polar form's lattice is relaxed. HSE06 gives single points on the r²SCAN+rVV10 structures, at 350 eV and 6×6 k-points. Levels are generalised Kohn–Sham ones, on the mesh and the lines of symmetry, or for HSE06 on its mesh and at the main method's edges and valleys. Spin–orbit coupling is left out unless it's named, and starts with spin were tried in r²SCAN+rVV10. The layer's type of structure is assumed, and it may never have been made in that form. The polar form is tested by shaking it and relaxing it again without symmetry, in one cell. A reversal is the same in every cell, on the polar form's lattice. Its path is a climbing-image elastic band without symmetry, by way of the lowest of several forms that lie midway between the polarities. Any other of those that lies under that band's top gets a band too, and the lowest top, to within 1%, is the barrier. It's tested for a lower way beside it, by its curvatures or, if it's a midway form, by a shake. HSE06's barrier is the summit of a curve through its energies and slopes at every point of r²SCAN+rVV10's path, and not its own saddle's. Real layers switch by nuclei and moving walls, so the barrier gives no coercive field or Curie temperature. The FFT grids are set by hand, so that compared runs share them, and VASP warns wherever one is under its accurate size.", "definitions": "The cell is hexagonal, with 5 atoms. In the polar form the planes are stacked as AbBcA from the bottom, so that the lower metal is fourfold and the upper one sixfold, and reversal swaps those. The polar shift is the middle anion's height over the metals' mean. A metal counts as sixfold if its second distance to that anion is under 1.38 times its first, unless both metals' are over 1.3 times and they have slid over 0.3 of the lattice constant from the stacking AbCaB. The potential's step is the electrostatic potential in the vacuum above less that below, and so is positive where the dipole points up. An electron's vacuum level is that much higher below than above. The polarisation is the dipole per area, which is ε₀ times the step. The barrier is the top of the path over the polar form, with that form's lattice held.", "known_errors": ["Against measurements, r²SCAN+rVV10's mean absolute error, as a share of their mean, is 0.4% for lattice constants (16 values; 8% in changes between like cases, with 15 of 16 the right way; mark met); 21% for polar displacements in the types of NbOI₂ and CuInP₂S₆ (8 values, mostly too low; 33% in changes between like cases, with 5 of 5 the right way; mark missed); 5% for the metals' pairing in NbOI₂'s type (3 values, mostly too high; 16% in changes between like cases, with 3 of 3 the right way; mark met); and it's right on whether one cell is polar, antipolar or centred for 17 of 17 compounds (mark met). The marks are our own, and were set beforehand. Nearly all those measurements are of bulk crystals, and some at room temperature. They don't include the lattices of SnS, SnSe, GeS or GeSe, on which the methods differ far more.", "Polarisations and barriers weren't checked against measurements. In an early sample of these monolayers, r²SCAN+rVV10's barriers differ from the RPA's by 4.6% (4 cases, mostly above, and 8% at worst). A barrier depends steeply on the lattice. Repeats with other shakes and four times the search found no lower form, and moved the relaxed barriers by up to 0.2 meV a cell in SnS, GeSe and In₂Se₃, and 2.5 meV (0.9%) in CuInP₂S₆.", "In an early sample, Quantum ESPRESSO differs from VASP by 0.1% (2 cases, mostly below, and 0.8% at worst) in the polarisation, and 3.0% (2 cases, and 47% at worst) in the barrier. Each such percentage is the sum of the differences' sizes over the sum of the values'. A later case can differ by more than the sample's worst.", "Band edges and gaps weren't checked against measurements. These methods' gaps, HSE06's included, are usually under a free layer's quasiparticle gap."], "verdict": {"r²SCAN+rVV10": "The polar form is a local minimum.", "r²SCAN": "The polar form is a local minimum.", "PBEsol": "The polar form is a local minimum.", "LDA": "The polar form is a local minimum.", "methods_agree_on_whether_it_has_a_stable_polar_form": "yes", "lower_forms": "Another form, listed below or met on the path of reversal, lies under it by at least 91 meV a cell in r²SCAN+rVV10, 47 meV a cell in r²SCAN, 105 meV a cell in PBEsol and 122 meV a cell in LDA."}, "form_relaxed_from_a_polar_start": {"r²SCAN+rVV10": {"lattice_A": [3.912], "thickness_A": 6.55, "polar_shift_A": 0.386}, "r²SCAN": {"lattice_A": [3.932], "thickness_A": 6.53, "polar_shift_A": 0.389}, "PBEsol": {"lattice_A": [3.903], "thickness_A": 6.54, "polar_shift_A": 0.401}, "LDA": {"lattice_A": [3.867], "thickness_A": 6.5, "polar_shift_A": 0.399}, "r²SCAN+rVV10_bonds_A": ["In: 1 Se at 2.50, 3 S at 2.52", "In: 3 S at 2.55, 3 Se at 2.84"], "polarisation_pC_per_m": {"r²SCAN+rVV10": -13.01, "r²SCAN": -12.92, "PBEsol": -11.76, "LDA": -11.99, "HSE06": -13.4}, "potential's_step_V": {"r²SCAN+rVV10": -1.469, "r²SCAN": -1.459, "PBEsol": -1.328, "LDA": -1.354, "HSE06": -1.513}, "gap_eV": {"r²SCAN+rVV10": 1.165, "r²SCAN": 1.149, "PBEsol": 0.748, "PBEsol with spin–orbit coupling": 0.649, "LDA": 0.715, "HSE06": 1.581}, "valence_and_conduction_edges_against_the_vacuum_above_eV": {"r²SCAN+rVV10": [-6.977, -5.812], "r²SCAN": [-6.973, -5.824], "PBEsol": [-6.598, -5.85], "PBEsol with spin–orbit coupling": [-6.492, -5.843], "LDA": [-6.75, -6.035], "HSE06": [-7.275, -5.694]}, "their_places": {"r²SCAN+rVV10": ["0.25 of the way from Γ to M", "Γ"], "PBEsol with spin–orbit coupling": ["Γ", "Γ"], "HSE06": ["0.25 of the way from Γ to M", "Γ"]}}, "other_forms'_energies_on_that_lattice_meV_per_cell": {"with sixfold metals and the middle anion centred (AbCaB)": {"r²SCAN+rVV10": -42.03, "r²SCAN": 15.06, "PBEsol": -59.07, "LDA": -82.17, "HSE06": 60.21}, "with sixfold metals and the middle anion off-centre": {"r²SCAN+rVV10": -70.81, "r²SCAN": -25.43, "PBEsol": -84.79, "LDA": -103.39}, "polar, but stacked as AbBaC": {"r²SCAN+rVV10": 3.25, "r²SCAN": 2.68, "PBEsol": 4.63, "LDA": 6.0}}, "other_forms'_energies_on_their_own_lattices_meV_per_cell": {"with sixfold metals and the middle anion centred (AbCaB)": {"r²SCAN+rVV10": -69.44, "r²SCAN": -15.4, "PBEsol": -86.8, "LDA": -107.26}, "with sixfold metals and the middle anion off-centre": {"r²SCAN+rVV10": -90.63, "r²SCAN": -46.99, "PBEsol": -105.19, "LDA": -122.24}, "polar, but stacked as AbBaC": {"r²SCAN+rVV10": 3.16, "r²SCAN": 2.61, "PBEsol": 4.5, "LDA": 5.86}}, "reversal_with_the_lattice_held": {"barrier_meV_per_cell": {"r²SCAN+rVV10": 15.68, "r²SCAN": 27.53, "PBEsol": 17.55, "LDA": 16.99, "HSE06": 32.13}, "deeper_well": "In r²SCAN+rVV10, r²SCAN, PBEsol and LDA this path passes through a deeper well, out of which the climb is greater than the barrier.", "methods_agree_that_the_top_is_above_the_polar_form": "yes", "route": {"r²SCAN+rVV10": "By the form with sixfold metals and the middle anion off-centre, with a top on each side of that. Another band has its top at 15.7 meV.", "r²SCAN": "Relaxed along its whole length. On part of it both metals are sixfold. Another band has its top at 27.6 meV.", "PBEsol": "Relaxed along its whole length. On part of it both metals are sixfold. Another band has its top at 17.6 meV.", "LDA": "Relaxed along its whole length. On part of it both metals are sixfold. Another band has its top at 17.0 meV."}, "r²SCAN+rVV10_path": {"note": "The second half is the first one's image.", "distance_over_all_atoms_A": [0.0, 0.3, 0.61, 0.97, 1.24, 1.56, 1.88, 2.21, 2.48], "energy_meV_per_cell": [0.0, 3.4, 10.5, 15.7, 12.8, -2.9, -31.3, -60.7, -70.8], "HSE06_energy_meV_per_cell": [0.0, 4.6, 15.1, 27.5, 32.1, 28.2, 14.6, 0.9, 0.9], "polar_shift_A": [0.39, 0.38, 0.36, 0.31, 0.26, 0.2, 0.12, 0.05, 0.0], "potential's_step_V": [-1.47, -1.45, -1.4, -1.26, -1.11, -0.88, -0.6, -0.28, 0.0], "bonds_at_the_top_A": ["In: 1 S at 2.50, 1 Se at 2.51, 2 S at 2.54", "In: 1 S at 2.53, 2 S at 2.56, 2 Se at 2.81, 1 Se at 2.99"], "largest_force_left_at_the_top_eV_per_A": 0.011}}, "other_forms_in_larger_cells": {"search": "The learned potential PET-MAD relaxed 96 shaken starts in cells of 1×1, 2×1, 1×2, 3×1 and 2×2, on the polar form's lattice. r²SCAN+rVV10 then roughly relaxed its lowest other forms, which can lead back to one that is listed above.", "r²SCAN+rVV10": [{"cell": "1×1", "energy_over_the_polar_form_meV_per_cell": -71.0, "space_group_within_0.1_A": "C2", "size_of_its_step_V": 0.0, "thickness_A": 6.17}, {"cell": "3×1", "energy_over_the_polar_form_meV_per_cell": -71.0, "space_group_within_0.1_A": "P1", "size_of_its_step_V": 0.01, "thickness_A": 6.18}]}, "r²SCAN+rVV10_structure_relaxed_from_a_polar_start": {"cell_A": [[3.3878, -1.956, 0.0], [3.3878, 1.956, 0.0], [0.0, 0.0, 21.0]], "fractional_positions": {"S": "0.0000 0.0000 0.3442; 0.0000 0.0000 0.6559", "In": "0.3333 0.3333 0.3977; 0.6667 0.6667 0.5993", "Se": "0.3333 0.3333 0.5169"}}, "run_times": ["r²SCAN+rVV10 relaxation in VASP, 7 runs (5 atoms): 79 to 348 s each on 8 vCPUs (AMD EPYC, Intel Xeon).", "r²SCAN+rVV10 single point and bands in VASP (5 atoms): 102 s on 16 vCPUs (AMD EPYC).", "r²SCAN+rVV10 relaxation in VASP, 12 runs (5 atoms): 179 to 1,833 s each on 16 vCPUs (AMD EPYC, Intel Xeon).", "r²SCAN+rVV10 elastic band in VASP, 3 runs (5 atoms): 1,580 to 1,943 s each on 32 vCPUs (AMD EPYC).", "r²SCAN relaxation in VASP, 6 runs (5 atoms): 55 to 274 s each on 8 vCPUs (AMD EPYC, Intel Xeon).", "r²SCAN single point and bands in VASP (5 atoms): 98 s on 16 vCPUs (AMD EPYC).", "r²SCAN relaxation in VASP, 10 runs (5 atoms): 286 to 1,044 s each on 16 vCPUs (AMD EPYC, Intel Xeon).", "r²SCAN elastic band in VASP, 3 runs (5 atoms): 1,976 to 2,142 s each on 32 vCPUs (AMD EPYC, Intel Xeon).", "PBEsol relaxation in VASP, 16 runs (5 atoms): 21 to 795 s each on 8 vCPUs (AMD EPYC, Intel Xeon).", "PBEsol single point and bands in VASP (5 atoms): 52 s on 8 vCPUs (AMD EPYC).", "PBEsol single point and bands with spin–orbit coupling in VASP (5 atoms): 251 s on 16 vCPUs (AMD EPYC).", "PBEsol elastic band in VASP, 2 runs (5 atoms): 750 to 1,964 s each on 32 vCPUs (Intel Xeon).", "PBEsol single points in VASP, 6 runs (5 atoms): 37 to 49 s each on 8 vCPUs (AMD EPYC, Intel Xeon).", "PBEsol single points in VASP, 20 runs (5 atoms): 58 to 219 s each on 16 vCPUs (AMD EPYC, Intel Xeon).", "LDA relaxation in VASP, 16 runs (5 atoms): 22 to 935 s each on 8 vCPUs (AMD EPYC, Intel Xeon).", "LDA single point and bands in VASP (5 atoms): 61 s on 8 vCPUs (AMD EPYC).", "LDA elastic band in VASP, 2 runs (5 atoms): 617 to 1,557 s each on 32 vCPUs (AMD EPYC).", "LDA single points in VASP, 6 runs (5 atoms): 33 to 47 s each on 8 vCPUs (AMD EPYC, Intel Xeon).", "LDA single points in VASP, 20 runs (5 atoms): 54 to 202 s each on 16 vCPUs (AMD EPYC, Intel Xeon).", "HSE06 single point in VASP, 11 runs (5 atoms): 179 to 1,078 s each on 32 vCPUs (AMD EPYC).", "r²SCAN+rVV10 single points with spin in VASP (5 atoms): 444 s on 16 vCPUs (AMD EPYC).", "r²SCAN+rVV10 single points with spin in VASP (5 atoms): 316 s on 8 vCPUs (AMD EPYC).", "a search for other forms with the learned potential PET-MAD (20 atoms): 93 s on 16 vCPUs (Intel Xeon).", "r²SCAN+rVV10 single points in VASP (5 atoms): 65 s on 8 vCPUs (AMD EPYC).", "r²SCAN+rVV10 relaxation in VASP (15 atoms): 395 s on 32 vCPUs (AMD EPYC).", "r²SCAN+rVV10 single points in VASP (15 atoms): 216 s on 16 vCPUs (AMD EPYC)."]}